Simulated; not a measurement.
{"formula": "HfV2", "space_group": "Fd-3m", "property": "relaxed structure and ground state", "method": {"name": "LDA", "program": "dft", "in_general": "The crystal is relaxed with density functional theory in a plane-wave PAW code, using LDA, the local density approximation, with spin. DFT starts from a learned potential's guess (PET-MAD or PET-OMat) where that lies near the starting structure, and from the starting structure too where the guess goes far. A few collinear magnetic orders are tried wherever a moment survives, and the relaxation keeps the starting symmetry unless such an order lowers it. All this is at 0 K, for perfectly ordered crystals, without zero-point energy, spin–orbit coupling, a Hubbard U or long-range dispersion forces.", "caveats": ["Its PAW files were made for PBE, and in tests two programs' LDA formation energies typically differed by 0.01 eV per atom, and by 0.02 in oxides."]}, "values": {"volume_Å3_per_atom": 15.12, "density_g_per_cm3": 10.26, "formation_energy_eV_per_atom": 0.028, "band_gap_eV": 0.0, "magnetic_order": "none"}, "structure": {"origin_choice": 2, "cell": {"a": 7.133}, "sites": [["Hf", "8a", 0.125, 0.125, 0.125], ["V", "16d", 0.5, 0.5, 0.5]], "relaxed_in": "LDA", "starting_structure": "a measured one from the Crystallography Open Database", "before_relaxation": {"space_group": "Fd-3m", "origin_choice": 2, "cell": {"a": 7.387}, "sites": [["Hf", "8a", 0.125, 0.125, 0.125], ["V", "16d", 0.5, 0.5, 0.5]]}}, "measured": ["Measured at an unlisted temperature: a = 7.387 Å (Rapp and Benediktsson, Physics Letters A 74, 449, 1979; COD 1538991). The relaxed volume is 10.0% smaller."], "notes_on_the_results": {"notes": ["Relaxed HfV₂: space group Fd-3m, 6 atoms in the primitive cell, 15.12 Å³ per atom, 10.26 g/cm³", "Neighbours: Hf has 12 V at 2.96 Å and 4 Hf at 3.09 Å. V has 6 V at 2.52 Å and 6 Hf at 2.96 Å [icosahedron].", "Formation energy: 0.028 eV per atom, from hcp Hf (space group P6_3/mmc) and bcc V (space group Im-3m).", "Magnetism: no moments. No lower state came from starting with parallel or opposed spins.", "Band gap (LDA): none, so it is a metal. The density of states at the Fermi level, averaged over about 0.1 eV, is 1.84 per eV per atom."]}, "run_times": {"this_calculation": ["LDA single point, 12 runs: from 2 s (6 atoms, 8×8×8 k-mesh, light settings) to 2.2 min (12 atoms, 216 k-points, spin-polarised, light settings) on 4 vCPUs, summing to 7.3 min.", "LDA relaxation (6 atoms, 432 k-points, 4 steps): 35 s on 4 vCPUs (Intel Xeon).", "LDA single point with band energies (6 atoms, 8×8×8 k-mesh, bands at 96 k-points): 8 s on 4 vCPUs (Intel Xeon).", "Together these used 32 vCPU-minutes."]}}